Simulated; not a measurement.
{"formula": "Sm3BeCrS7", "space_group": "P6_3", "property": "phonon spectrum", "method": {"name": "harmonic phonons by finite displacements in r²SCAN", "program": "Our DFT code for the forces and phonopy 4.13 for the interpolation, with our own scripts for the force constants and sums", "known_error": "In our tests of r²SCAN on magnetic insulators, mostly with a U, the highest optical frequency at Γ, without any longitudinal shift, was typically 1% from the measured one and at worst 35% (17 crystals), and the entropy, which lacks the spins' part, up to 22% too low (4)."}, "notes": ["The force constants are from frozen waves at 4 distinct wavevectors, on a superlattice that is at least 12 Å across.", "The LO–TO splitting is from Born charges and ε∞ found by perturbation theory in our DFT code with PBEsol+U, on the crystal as relaxed in PBEsol+U, with a U of 2.8 eV on Cr, so the longitudinal modes and the highest frequency are less sure than the rest.", "The optical frequencies at Γ are without the shift of the longitudinal modes.", "The sums over the modes are given whether or not the crystal survives to each temperature, and leave out anharmonicity, thermal expansion and the spins' part.", "The sums also lack the part of the 4f electrons that are held in the core.", "An instability between the calculated wavevectors could be missed, as could a weak one to a uniform strain.", "The Debye temperature is that of a Debye spectrum with the same mean frequency, and can lie far from the usual one, which rests on the sound waves.", "The dispersion's lines are in the reciprocal axes of the conventional cell, and run from Γ up to the wave that doubles the primitive cell. A point with * is interpolated, which is least sure for the lowest branches, and can make a real mode imaginary. At ζ = 0 the longitudinal modes have their shift for that direction.", "Our tests of these vibrations against measurement had no crystal with a partly filled 4f shell in the core.", "The remaining notes are on the crystal's structure and ground state.", "Sm is calculated as trivalent, with its 4f electrons held in the core, so their moment and levels are left out. Its PAW file is pslibrary's, regenerated with an added f projector that was set by agreement with VASP.", "Sm's empty 4f level may really lie below the conduction band, and narrow the gap.", "r²SCAN can choose the wrong magnetic order, or give one to a crystal that really has none."], "caution": "The crystal's structure or ground state is in some doubt; see the notes after the results.", "values": {"has_imaginary_modes": false, "highest_frequency_cm-1": 550, "optical_frequencies_at_gamma_cm-1": [55, 70, 74, 74, 78, 78, 83, 83, 91, 96, 97, 97, 113, 113, 134, 134, 139, 164, 165, 165, 173, 176, 176, 187, 189, 189, 198, 206, 214, 214, 222, 222, 224, 224, 234, 234, 235, 235, 240, 247, 247, 249, 249, 259, 259, 264, 267, 267, 279, 279, 290, 290, 294, 294, 296, 310, 316, 323, 326, 331, 340, 345, 345, 490, 490, 508, 508, 525, 535], "highest_longitudinal_frequency_at_gamma_cm-1": 540, "frequencies_at_zone_boundary_cm-1": {"M": [44, 45, 52, 54, 68, 69, 72, 78, 78, 83, 87, 89, 95, 96, 99, 105, 112, 113, 136, 143, 154, 165, 176, 181, 181, 187, 189, 190, 195, 198, 206, 207, 212, 217, 219, 227, 227, 233, 235, 236, 236, 238, 249, 249, 252, 254, 258, 261, 265, 269, 271, 274, 280, 285, 287, 296, 302, 316, 317, 322, 323, 326, 332, 333, 344, 345, 491, 502, 508, 510, 529, 532], "A": [57, 57, 61, 61, 65, 65, 71, 71, 76, 76, 99, 99, 107, 107, 115, 115, 128, 128, 141, 141, 146, 146, 166, 166, 168, 168, 173, 173, 187, 187, 214, 214, 216, 216, 221, 221, 232, 232, 237, 237, 238, 238, 253, 253, 253, 253, 260, 260, 267, 267, 292, 292, 296, 296, 298, 298, 308, 308, 308, 308, 314, 314, 331, 331, 340, 340, 500, 500, 500, 500, 550, 550], "L": [59, 59, 65, 65, 70, 70, 72, 72, 80, 80, 94, 94, 104, 104, 110, 110, 120, 120, 144, 144, 151, 151, 163, 163, 168, 168, 171, 171, 195, 195, 206, 206, 216, 216, 221, 221, 231, 231, 238, 238, 244, 244, 251, 251, 252, 252, 262, 262, 269, 269, 286, 286, 292, 292, 303, 303, 308, 308, 309, 309, 317, 317, 326, 326, 340, 340, 500, 500, 501, 501, 548, 548]}, "dispersion_cm-1": {"(ζ, 0, 0)": {"ζ = 0": [0, 0, 0, 55, 70, 74, 74, 78, 79, 83, 83, 91, 96, 97, 99, 113, 113, 134, 138, 139, 164, 165, 173, 176, 176, 187, 189, 189, 190, 198, 206, 214, 214, 222, 222, 224, 225, 234, 235, 235, 237, 240, 247, 247, 249, 250, 259, 264, 267, 267, 267, 279, 279, 290, 290, 294, 296, 310, 311, 316, 323, 326, 331, 340, 345, 346, 490, 502, 508, 508, 525, 535], "ζ = 1/4*": [27, 29, 42, 57, 68, 70, 73, 75, 77, 84, 86, 89, 94, 98, 102, 108, 109, 130, 135, 140, 159, 165, 176, 176, 179, 187, 189, 191, 192, 196, 206, 211, 213, 219, 221, 226, 228, 233, 235, 235, 237, 237, 247, 248, 251, 253, 257, 264, 265, 269, 269, 275, 280, 287, 289, 295, 300, 311, 316, 319, 324, 325, 331, 337, 345, 346, 490, 502, 508, 509, 527, 534], "ζ = 1/2": [44, 45, 52, 54, 68, 69, 72, 78, 78, 83, 87, 89, 95, 96, 99, 105, 112, 113, 136, 143, 154, 165, 176, 181, 181, 187, 189, 190, 195, 198, 206, 207, 212, 217, 219, 227, 227, 233, 235, 236, 236, 238, 249, 249, 252, 254, 258, 261, 265, 269, 271, 274, 280, 285, 287, 296, 302, 316, 317, 322, 323, 326, 332, 333, 344, 345, 491, 502, 508, 510, 529, 532]}, "(ζ, ζ, 0)": {"ζ = 0": [0, 0, 0, 55, 70, 74, 74, 78, 79, 83, 83, 91, 96, 97, 99, 113, 113, 134, 138, 139, 164, 165, 173, 176, 176, 187, 189, 189, 190, 198, 206, 214, 214, 222, 222, 224, 225, 234, 235, 235, 237, 240, 247, 247, 249, 250, 259, 264, 267, 267, 267, 279, 279, 290, 290, 294, 296, 310, 311, 316, 323, 326, 331, 340, 345, 346, 490, 502, 508, 508, 525, 535], "ζ = 1/3*": [45, 56, 56, 56, 62, 62, 72, 72, 82, 86, 86, 90, 98, 99, 99, 100, 117, 117, 122, 150, 150, 161, 180, 180, 181, 188, 188, 194, 196, 196, 206, 207, 214, 214, 219, 227, 227, 232, 234, 234, 239, 239, 249, 249, 253, 256, 258, 258, 265, 270, 270, 276, 276, 281, 296, 296, 301, 317, 319, 319, 323, 328, 332, 332, 344, 344, 492, 504, 504, 512, 530, 530], "ζ = 1/2": [44, 45, 52, 54, 68, 69, 72, 78, 78, 83, 87, 89, 95, 96, 99, 105, 112, 113, 136, 143, 154, 165, 176, 181, 181, 187, 189, 190, 195, 198, 206, 207, 212, 217, 219, 227, 227, 233, 235, 236, 236, 238, 249, 249, 252, 254, 258, 261, 265, 269, 271, 274, 280, 285, 287, 296, 302, 316, 317, 322, 323, 326, 332, 333, 344, 345, 491, 502, 508, 510, 529, 532]}, "(0, 0, ζ)": {"ζ = 0": [0, 0, 0, 55, 70, 74, 74, 78, 78, 83, 83, 91, 97, 97, 100, 113, 113, 134, 134, 139, 164, 165, 165, 176, 176, 177, 187, 189, 189, 206, 206, 214, 214, 222, 224, 224, 228, 234, 234, 235, 235, 240, 247, 247, 249, 249, 259, 259, 267, 267, 279, 279, 290, 290, 291, 294, 294, 296, 312, 316, 326, 326, 337, 340, 345, 345, 490, 490, 508, 508, 535, 540], "ζ = 1/4*": [37, 40, 58, 65, 67, 69, 69, 69, 78, 81, 81, 94, 99, 106, 112, 114, 124, 131, 134, 136, 150, 166, 168, 168, 172, 173, 177, 180, 188, 195, 208, 211, 219, 220, 222, 223, 229, 232, 235, 236, 242, 244, 245, 246, 254, 256, 256, 264, 264, 268, 280, 287, 291, 293, 296, 296, 298, 299, 307, 312, 325, 332, 333, 338, 339, 340, 493, 494, 506, 506, 542, 545], "ζ = 1/2": [57, 57, 61, 61, 65, 65, 71, 71, 76, 76, 99, 99, 107, 107, 115, 115, 128, 128, 141, 141, 146, 146, 166, 166, 168, 168, 173, 173, 187, 187, 214, 214, 216, 216, 221, 221, 232, 232, 237, 237, 238, 238, 253, 253, 253, 253, 260, 260, 267, 267, 292, 292, 296, 296, 298, 298, 308, 308, 308, 308, 314, 314, 331, 331, 340, 340, 500, 500, 500, 500, 550, 550]}}, "density_of_states": {"bin_width_cm-1": 40, "percent_of_modes": [1, 12, 11, 6, 12, 14, 15, 13, 8, 0, 0, 0, 6, 3]}, "mean_frequency_cm-1": 227, "mean_frequency_by_element_cm-1": {"Sm": 105, "Be": 470, "Cr": 229, "S": 244}, "debye_temperature_of_the_mean_frequency_K": 435, "widest_gap_cm-1": 144, "branch_groups": [{"branches": 66, "range_cm-1": [0, 346], "kinetic_energy_percent": {"S": 62, "Sm": 27}}, {"branches": 4, "range_cm-1": [490, 512], "kinetic_energy_percent": {"Be": 85, "S": 15}}, {"branches": 2, "range_cm-1": [525, 550], "kinetic_energy_percent": {"Be": 88, "S": 11}}], "zero_point_energy_meV_per_atom": 42.2, "vibrational_free_energy_meV_per_atom": {"50 K": 42, "100 K": 39, "200 K": 24, "298 K": -1, "600 K": -117, "1000 K": -330}, "vibrational_entropy_J_per_K_mol_atoms": {"50 K": 2.7, "100 K": 8.6, "200 K": 19.8, "298 K": 28.2, "600 K": 44.6, "1000 K": 57.0}, "isochoric_heat_capacity_J_per_K_mol_atoms": {"50 K": 5.2, "100 K": 12.3, "200 K": 19.6, "298 K": 22.2, "600 K": 24.2, "1000 K": 24.7}, "isochoric_specific_heat_at_298_K_J_per_g_K": 0.361, "mean_on_site_force_constant_N_per_m": {"Sm": 126, "Be": 124, "Cr": 180, "S": 123}, "rms_displacement_along_one_axis_at_298_K_Å": {"Sm": 0.089, "Be": 0.097, "Cr": 0.076, "S": 0.087}, "rms_displacement_along_one_axis_at_0_K_Å": {"Sm": 0.036, "Be": 0.069, "Cr": 0.041, "S": 0.05}, "rms_displacement_by_axis_at_298_K_Å": {"Sm": {"c": 0.091, "perpendicular to c": 0.087}, "Be": {"c": 0.089, "perpendicular to c": 0.101}, "Cr": {"c": 0.075, "perpendicular to c": 0.076}, "S": {"c": 0.084, "perpendicular to c": 0.088}}}, "structure": {"cell": {"a": 9.753, "c": 6.05}, "sites": [["Sm", "6c", 0.1538, 0.3934, 0], ["Be", "2b", "1/3", "2/3", 0.413], ["Cr", "2a", 0, 0, 0.322], ["S", "2b", "1/3", "2/3", 0.7608], ["S", "6c", 0.0906, 0.223, 0.5779], ["S", "6c", 0.1032, 0.58, 0.2832]], "relaxed_in": "r²SCAN", "starting_structure": "a calculated one from the Materials Project"}, "ground_state": {"method": "r²SCAN", "program": "our DFT code", "energy_above_hull_meV_per_atom": 34, "magnetic_order_without_4f_moments": "antiferromagnetic"}, "notes_on_the_results": {"notes": ["The zone's boundary is listed only where a wave doubles the cell. The softest mode there has 79% of its kinetic energy on Sm and 20% on S, and moves the atoms mostly perpendicular to c. Sm moves furthest.", "The forces are those of its calculated antiferromagnetic order at 0 K.", "The remaining notes are on the crystal's structure and ground state.", "Without a U, the gap in r²SCAN of a compound with moments on an open d shell can be several times too narrow."]}, "run_times": {"this_property": ["Our DFT code, r²SCAN single point, 109 runs (spin-polarised): from 46 s (24 atoms, 72 k-points) to 3.6 min (48 atoms, 36 k-points) on 16 vCPUs, summing to 3.8 h.", "Our DFT code, PBEsol+U single point (24 atoms, 36 k-points, spin-polarised): 59 s on 4 vCPUs (AMD EPYC).", "Our DFT code, PBEsol+U single point (24 atoms, 96 k-points, spin-polarised): 25 s on 16 vCPUs (AMD EPYC).", "Our DFT code, PBEsol+U relaxation (24 atoms, 36 k-points, spin-polarised, 7 steps): 95 s on 16 vCPUs (AMD EPYC).", "Our DFT code, PBEsol+U single point with band energies, 3 runs (24 atoms, 96 k-points, spin-polarised): from 32 s (bands at 9 k-points) to 61 s (bands at 59 k-points) on 16 vCPUs (AMD EPYC), summing to 2.1 min.", "Our DFT code, PBEsol+U DFPT permittivity and Born charges with their ground state (24 atoms, 80 k-points, 288-point k-mesh for the field's response in a reduced basis, spin-polarised): 15 min on 32 vCPUs (AMD EPYC).", "phonopy, phonon spectrum and thermal properties from given force constants (24 atoms): 5 s on 4 vCPUs (AMD EPYC).", "phonopy, phonon density of states from given force constants (24 atoms): 3 s on 4 vCPUs (AMD EPYC).", "phonopy, phonon dispersion from given force constants (24 atoms): 1 s on 4 vCPUs (AMD EPYC).", "Together these used 70 vCPU-hours."]}}